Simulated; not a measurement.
{"formula": "Li2AgNpSe4", "space_group": "P2/m", "property": "magnetic ground state among collinear orders", "method": {"name": "r²SCAN", "program": "dft", "known_error": "On compounds of Ce, Yb and the actinides in our tests, it told rightly whether a magnet has a net moment or is an antiferromagnet in 29 of 41, and gave moments to 30 of 43 that have no magnetic order."}, "notes": ["The moments are spins alone, and a site's is that within a sphere whose radius is about 0.4 of its atom's shortest bond.", "A label such as Se1 counts that element's sites, in the structure's order.", "A partly filled 5f shell has several states in r²SCAN, and a calculation can end in one that is up to 0.1 eV per atom above the lowest, with another gap and another ranking of the magnetic orders.", "The moments on neptunium are the spins alone, without the orbital moment, which opposes the spin and is usually as large or larger. The real moments on neptunium, and their order, may be quite different, or they may vanish.", "r²SCAN puts the filled 5f levels of neptunium too high and the empty ones too low, which can close a gap.", "r²SCAN can give a metal moments that are too large, or that the real one lacks, and can choose the wrong order."], "caution": "Some of these results are doubtful; see the notes after them.", "values": {"magnetic_order": "antiferromagnetic", "kind_of_order_is_decided_in_this_method": true, "net_moment_μB_per_formula_unit": 0.0, "site_moments_μB": {"Ag": [0.11, -0.11], "Np": [3.03, -3.03], "Se1": [0.15, -0.15], "Se2": [0.1, -0.1]}, "list_of_orders": [{"order": "the ground state's order (spins opposed in none of the Np–Np pairs at 4.08 Å, none at 6.60 Å and all at 6.88 Å)", "energy_meV_per_magnetic_atom": -3.4}, {"order": "parallel spins", "energy_meV_per_magnetic_atom": 0}, {"order": "spins opposed in none of the Np–Np pairs at 4.08 Å, all at 6.60 Å and none at 6.88 Å", "energy_meV_per_magnetic_atom": 8.6}, {"order": "spins opposed in half of the Np–Np pairs at 4.08 Å, none at 6.60 Å and none at 6.88 Å", "energy_meV_per_magnetic_atom": 10.0}, {"order": "spins opposed in all of the Np–Np pairs at 4.08 Å, all at 6.60 Å and none at 6.88 Å", "energy_meV_per_magnetic_atom": 16.9}]}, "structure": {"cell": {"a": 6.596, "b": 4.075, "c": 6.882, "beta": 108.21}, "sites": [["Li", "1a", 0, 0, 0], ["Li", "1e", 0.5, 0.5, 0], ["Ag", "1f", 0, 0.5, 0.5], ["Np", "1g", 0.5, 0, 0.5], ["Se", "2m", 0.2535, 0, 0.7575], ["Se", "2n", 0.2458, 0.5, 0.2488]], "relaxed_in": "r²SCAN", "starting_structure": "a calculated one from the Alexandria database"}, "ground_state": {"method": "r²SCAN", "program": "dft", "energy_above_hull_meV_per_atom": null}, "notes_on_the_results": {"notes": ["By their coarse meshes of k-points, the list's energies can be several meV off.", "Spins are parallel out to 6.60 Å, and opposed in all of the Np–Np pairs at 6.88 Å and in none at 7.75 Å. The spins form alternating (001) layers, 6.5 Å apart.", "This is the lowest state found from nine collinear starts. The list's distances and energies, per Np, are from rougher runs with fewer k-points, on the structure relaxed from parallel spins. With the full k-points, and relaxed only where that promised a gain, this state lies 6.4 meV per Np below parallel spins. Relaxing this order promised next to no gain, so its structure is the one to which the parallel start relaxed. The list leaves out further states, from +12.4 up.", "The d and f electrons can settle in several states here, and a plain start needn't reach the lowest. So after a first relaxation and search of the magnetic orders, the DFT code searched for it, on coarse settings and with no symmetry imposed. The r²SCAN structure and order were then found again, starting from that search's orbitals. A lower state may still exist, as in a larger cell. The starts and orders that this record tells of are the second search's. Each search of the orbitals was also tried with a negligible U, of 10⁻⁶ eV, which can change where it ends. The crystal isn't compared with competing phases, since their orbitals weren't searched in that way. The ground state wasn't run with spin–orbit coupling, since such a run can't be started from chosen orbitals here."]}}